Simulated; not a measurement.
{"formula": "CeCrOSe2", "space_group": "C2/m", "property": "a calculation that gave no result", "of": {"calculation": "magnetocrystalline anisotropy", "settings": {"functional": "r2SCAN", "self-consistent": false}}, "method": {"name": "magnetocrystalline anisotropy, for the crystal as relaxed in r²SCAN", "program": "dft"}, "notes": ["The remaining notes are on the crystal's structure and ground state.", "r²SCAN leaves the 4f electron of trivalent Ce at the Fermi level, which can make an insulator a metal. A partly filled 4f shell has several states in r²SCAN, and a calculation can end in one that is up to 0.1 eV per atom above the lowest.", "Without a U, r²SCAN can turn an insulating sulfide or selenide with moments into a metal, as r²SCAN did GaV₄S₈ in our tests, though most such metals had no gap in HSE06 either.", "r²SCAN can give a metal moments that are too large, or that the real one lacks, and can choose the wrong order."], "structure": {"cell": {"a": 11.69, "b": 3.865, "c": 8.287, "beta": 90.46}, "sites": [["Ce", "4i", 0.2274, 0, 0.306], ["Cr", "2a", 0, 0, 0], ["Cr", "2d", 0, 0.5, 0.5], ["O", "4i", 0.3338, 0, 0.5574], ["Se", "4i", 0.0467, 0, 0.6989], ["Se", "4i", 0.3598, 0, 0.9695]], "relaxed_in": "r²SCAN", "starting_structure": "a calculated one from the Materials Project"}, "ground_state": {"method": "r²SCAN", "program": "dft", "energy_above_hull_meV_per_atom": 0, "magnetic_order": "ferromagnetic"}, "notes_on_the_results": {"notes": ["The anisotropy is not settled, since the spins' response to spin–orbit coupling comes out unstable. An unstable response may be the method's fault, or the calculated collinear order may be no minimum."]}, "run_times": {"this_calculation": ["r²SCAN single point with force-theorem magnetic anisotropy, stopped by an error, 3 runs (10 atoms, 240 k-points, spin-polarised): 1.9 to 6.9 min each on 16 vCPUs (AMD EPYC), summing to 12 min."]}}